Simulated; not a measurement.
{"formula": "CsSrFe2Br8", "space_group": "P-1", "property": "effective masses", "method": {"name": "r²SCAN+U+rVV10 without spin–orbit coupling or phonons, as the bare bands' conductivity masses, averaged over each edge's carriers at 300 K", "program": "The DFT code and BoltzTraP2 26.3.1"}, "notes": ["A carrier's mass is the harmonic mean over directions.", "The distance to the next band is the least at one k-point, among the states within 0.1 eV of the edge.", "The moments are held in their order, which a real crystal may have lost at 300 K. Another order, even of nearly the same energy, can halve or double a heavy mass.", "Values are capped at 50 mₑ. A heavier mass is only rough, and the interpolation's noise can make it far too light.", "These masses can depend strongly on the U, and with the same U two codes differed by a quarter in one of our tests. Real carriers in such a crystal may hop as small polarons, which are left out.", "Coordinates of k are in the reciprocal axes of the conventional cell.", "The remaining notes are on the crystal's structure and ground state.", "In our tests on five chlorides and bromides, the gap in r²SCAN with a U was up to 1.5 eV too narrow.", "r²SCAN+U+rVV10 can choose the wrong magnetic order, or give one to a crystal that really has none.", "With a U, an order of the d orbitals can distort a crystal far more than it really does."], "caution": "Some of these results are doubtful; see the notes after them.", "values": {"electron_mass_mₑ": 12, "electron_masses_by_direction_mₑ": {"along a": 4.0, "at 6° from the normal to the ac plane": "over 50", "at 7° from c": "over 50"}, "electron_density_of_states_mass_mₑ": 8.6, "effective_density_of_conduction_states_at_300_K_per_cm3": 6.3e+20, "conduction_bottom_at": "zone-boundary point k = (0.5, 0, 0)", "distance_to_the_next_conduction_band_of_its_spin_eV": 0.03, "hole_mass_mₑ": 43, "hole_masses_by_direction_mₑ": {"at 3° from a": 16, "at 2° from [01−1]": "over 50", "at 4° from [011]": "over 50"}, "hole_density_of_states_mass_mₑ": 11, "effective_density_of_valence_states_at_300_K_per_cm3": 9e+20, "valence_top_at": "zone-boundary point k = (0, 0.5, −0.5)", "distance_to_the_next_valence_band_of_its_spin_eV": 0.72}, "structure": {"cell": {"a": 7.786, "b": 10.55, "c": 10.937, "alpha": 102.03, "beta": 93.01, "gamma": 91.72}, "sites": [["Cs", "1a", 0, 0, 0], ["Cs", "1f", 0.5, 0, 0.5], ["Sr", "1c", 0, 0.5, 0], ["Sr", "1h", 0.5, 0.5, 0.5], ["Fe", "2i", 0.0167, 0.7188, 0.4187], ["Fe", "2i", 0.4797, 0.272, 0.087], ["Br", "2i", 0.0025, 0.5115, 0.2878], ["Br", "2i", 0.0566, 0.901, 0.3342], ["Br", "2i", 0.2324, 0.266, 0.4625], ["Br", "2i", 0.2408, 0.2776, 0.9299], ["Br", "2i", 0.2524, 0.7266, 0.0231], ["Br", "2i", 0.2521, 0.7266, 0.57], ["Br", "2i", 0.436, 0.0871, 0.1823], ["Br", "2i", 0.4775, 0.4911, 0.2289]], "relaxed_in": "r²SCAN+U+rVV10 (U = 2.5 eV on Fe)", "starting_structure": "a calculated one from the Alexandria database"}, "ground_state": {"method": "r²SCAN+U+rVV10", "program": "dft", "energy_above_hull_meV_per_atom": 96, "magnetic_order": "antiferromagnetic", "kind_of_order_is_decided_in_this_method": false}, "notes_on_the_results": {"notes": ["Electrons, whose edge lies at the zone-boundary point k = (0.5, 0, 0): 3.97 mₑ along a, 370 at 6° from the normal to the ac plane and 890 at 7° from c, with a harmonic mean of 11.7. Their density-of-states mass, with all bands and valleys, is 8.57 mₑ. At the edge's own wavevector, the next band of its spin lies 0.10 eV higher. Among the states within 0.1 eV of the edge, that vertical distance falls to about 0.03 eV.", "Holes, whose edge lies at the zone-boundary point k = (0, 0.5, −0.5): 16.5 mₑ at 3° from a, 190 at 2° from [01−1] and 280 at 4° from [011], with a harmonic mean of 43.3. Their density-of-states mass, with all bands and valleys, is 10.9 mₑ. At the edge's own wavevector, the next band of its spin lies 0.79 eV lower. Among the states within 0.1 eV of the edge, that vertical distance falls to about 0.72 eV.", "HSE06 puts the conduction bottom at Γ, so the electrons' masses may differ from these.", "HSE06 puts the valence top at zone-boundary point k = (0.5, 0, −0.5), so the holes' masses may differ from these.", "The gap of these bands, 0.64 eV, is well under HSE06's, 1.22, but HSE06 can overstate the gaps of such compounds, so either may be the nearer.", "The remaining notes are on the crystal's structure and ground state.", "The crystal's relaxation began in space group C2/m with 12 atoms in the primitive cell, and didn't keep that symmetry.", "The magnetic order is undecided, since the lowest states are too close to rank with confidence.", "The gap depends on the order: in r²SCAN+U+rVV10 and on the same k-points, another state, with a net moment of 9.0 μB per formula unit, has a gap that is 0.07 eV narrower.", "Against the structure on which the magnetic orders were first compared, the lowest one's relaxation strains the crystal by up to 3.9% and shifts atoms by up to 0.50 Å."], "on_the_method": {"known_error": "We have no test on magnets or on bands as narrow as its electrons' and holes', whose masses depend strongly on the functional and the U, and whose real carriers often hop as small polarons."}}, "run_times": {"this_property": ["r²SCAN+U+rVV10 single point with band energies, 4 runs (24 atoms, 48 k-points, spin-polarised): from 3.0 min (bands at 37 k-points) to 8.6 min (bands at 320 k-points) on 16 vCPUs (Intel Xeon), summing to 23 min.", "BoltzTraP2, band interpolation and Boltzmann transport (24 atoms, 12 bands, 162 irreducible k-points): 3 s on 4 vCPUs (AMD EPYC).", "Together these used 6.1 vCPU-hours."]}}